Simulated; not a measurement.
{"formula": "Cu2CdGeS4", "space_group": "I-42m", "property": "spin–orbit splittings at the band edges", "method": {"name": "r²SCAN with spin–orbit coupling", "program": "dft", "known_error": "In our tests on 11 semiconductors with no atom heavier than tellurium, r²SCAN's split-off energies were typically 5% under the measured ones (in Carrier and Wei, arXiv:cond-mat/0403409), while its gaps are usually too narrow, and its spin splittings have had only one test against measurement (Sakano et al., arXiv:1205.3005)."}, "notes": ["The bands, and so the gap, were made self-consistent with spin–orbit coupling, with no atom moved.", "The remaining notes are on the crystal's structure and ground state.", "r²SCAN puts Cu's and Ag's filled d levels too high, so such a compound's gap is typically 0.6 to 1.1 eV too narrow, and can close."], "caution": "Some of these results are doubtful; see the notes after them.", "structure": {"cell": {"a": 5.495, "c": 10.474}, "sites": [["Cu", "4d", 0, 0.5, 0.25], ["Cd", "2a", 0, 0, 0], ["Ge", "2b", 0, 0, 0.5], ["S", "8i", 0.2267, 0.2267, 0.3663]], "relaxed_in": "r²SCAN", "starting_structure": "a calculated one from the Alexandria database"}, "values": {"r²SCAN_gap_without_the_coupling_eV": 0.76, "r²SCAN_gap_with_the_coupling_eV": 0.74, "valence_top_at": "Γ", "conduction_bottom_at": "Γ", "valence_split_off_energy_eV": 0.053, "valence_spin_splitting_meV": 0, "valence_spin_splitting_coefficient_α_eV_Å": "under 0.05", "conduction_spin_splitting_meV": 0, "conduction_spin_splitting_coefficient_α_eV_Å": 0.08}, "measured": ["Measured on Cu2CdGeS4 (Pmn21): band gap 2.04 eV (powder, external quantum efficiency edge).", "Measured on Cu2CdGeS4 (orthorhombic, Pmn21): band gap 2.05 eV."], "ground_state": {"method": "r²SCAN", "program": "dft", "energy_above_hull_meV_per_atom": 0, "magnetic_order": "none"}, "notes_on_the_results": {"notes": ["r²SCAN's gap with the coupling, 0.74 eV, is well under HSE06's with spin–orbit coupling, 1.58, which can make the spin splittings many times too large.", "Without the coupling, the valence edge at Γ has three levels within 30 meV. With it, the second pair of levels there lies 47 meV lower than the first, and the third 67 meV lower. That fits one threefold level which the crystal field has split, with a split-off energy of 53 meV, though the levels' orbitals weren't examined. The coupling has the reverse of its sign in p orbitals, so papers often give this energy a minus sign.", "Without the coupling, the conduction edge isn't a threefold level that lies clear of the other bands, so it gets no split-off energy.", "Spins at the valence edge: the band's two branches lie within 1 meV of each other. Near Γ they have no splitting that is linear in k, or one with a coefficient under 0.05 eV Å.", "Spins at the conduction edge: the band's two branches lie within 1 meV of each other. Near Γ they part by 2αk, with a linear coefficient α of 0.08 eV Å across [0 0 1] and next to nothing along it. The spins turn the opposite way to k as k goes round the point, in Dresselhaus's pattern. Their component along any one axis makes up at most 50% of their squared length, with each direction of k weighted by its splitting squared. By the same measure, Rashba's pattern makes up 0%."]}, "run_times": {"this_property": ["r²SCAN+SOC single point with band energies (8 atoms, 5×5×5 k-mesh, with a search for the band edges over many further k-points): 16 s on 16 vCPUs (AMD EPYC)."]}}